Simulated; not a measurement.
{"formula": "In", "space_group": "I4/mmm", "property": "dilute substitutional solute", "of": {"solute": "Ge"}, "method": {"name": "r²SCAN supercell, relaxed in a fixed cell and corrected for its strain", "program": "dft", "known_error": "In pure non-magnetic metals, plain r²SCAN missed 22 measured heats of solution by 0.13 eV on average and up to 0.5, 32 changes of volume by 0.6 Å³ and up to 3.8, with transition metals' the worst, and 18 bindings with a vacancy by 0.07 eV and up to 0.2, and all three heats at saturation were 0.3 to 0.7 eV too high."}, "notes": ["One atom of Ge took the place of one of In in a supercell of 48 atoms that repeats every 9.3 Å, and the atoms were relaxed in the fixed cell.", "No site between the atoms was calculated. Each relaxation kept its starting symmetry, so a lower form with less would have been missed. Zero-point motion and the entropy of vibrations are left out."], "values": {"replaces": "In", "heat_of_solution_from_its_element_eV": 0.68, "heat_of_solution_at_saturation_eV": 0.68, "change_of_volume_Å3_per_solute_atom": -5.7, "strongest_binding_with_a_neighbouring_vacancy_eV": null}, "structure": {"cell": {"a": 3.286, "c": 4.872}, "sites": [["In", "2a", 0, 0, 0]], "relaxed_in": "r²SCAN", "starting_structure": "a measured one from the Crystallography Open Database"}, "ground_state": {"method": "r²SCAN", "program": "dft", "energy_above_hull_meV_per_atom": 0, "magnetic_order": "none"}, "notes_on_the_results": {"notes": ["With a vacancy of In at 3.37 Å, a check fails. Of the 24 atoms over 5.7 Å away, it moves 2 by more than the 0.5 Å that is allowed. The largest such move is In's 0.82 Å, so the supercell may be too small for it, or the crystal unstable. So any figure below for the binding energy is only as calculated, and doesn't count as a value.", "Its heat of solution is 0.68 eV, counted from Ge (space group Fd-3m). None of the compounds of Ge that were calculated would form first, so the heat at saturation is the same. The higher that is, the less dissolves.", "Relaxing moves the nearest atoms: 12 In by 0.08 Å inwards on average. By the cell's stress and the host's bulk modulus, each atom of Ge would shrink the crystal by 5.7 Å³, or 21% of a mean atom's volume. No moment was put on the solute.", "Its binding energy with a vacancy of In at 3.29 Å is 0.00 eV, which is too little to tell from none. There the Ge moves 0.02 Å away from the empty site. With other neighbours it is 0.00 eV for In at 3.37 Å. Each is counted from the solute and the vacancy in cells of their own, with every cell corrected for its strain."]}, "run_times": {"this_property": ["Choice of a supercell: 3 s on 16 vCPUs (Intel Xeon).", "r²SCAN single point, 3 runs (1 atom, 6,144 k-points): 31 to 36 s each on 4 vCPUs (AMD EPYC), summing to 1.7 min.", "r²SCAN single point, 5 runs (128 k-points): from 45 s (47 atoms) to 2.7 min (48 atoms) on 16 vCPUs (AMD EPYC), summing to 8.4 min.", "r²SCAN relaxation in a fixed cell, 8 runs (18 k-points): from 26 s (47 atoms, 5 steps) to 2.7 min (47 atoms, 9 steps) on 16 vCPUs (AMD EPYC), summing to 8.7 min.", "Together these used 4.7 vCPU-hours.", "Its runs, timed or not, include those on the perfect crystal, but not any shared ones behind its elements' energies and its competing phases."]}}